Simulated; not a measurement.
{"material": "amorphous C₅₇Si₂₂H₂₁ at 2.175 g/cm³", "family": "covalent amorphous films", "design": {"base": "C", "second": "H", "second_percent": 21, "third": "Si", "third_percent": 22, "fourth": null, "fourth_percent": 0, "packing": 84}, "nominal_atomic_percent": {"C": 57.0, "H": 21.0, "Si": 22.0}, "method": "One cell of this glass, which learned potentials quenched from the melt and DFT then relaxed. One cell's values scatter about the glass's. Springs hindered gas molecules from forming while it was hot, and where there is Si they also hinder any O from bonding to C or H. The density is an input. So fast a quench leaves far more dangling bonds than a real film has, and the composition may really crystallise or unmix. VASP then calculated the cells in r²SCAN+rVV10 at one k-point, without spin. A learned potential proposes how the ions follow a strain or a field, and directions in which it slides are pinned. That can leave one cell's modulus a fifth too high. The moduli are Voigt's averages, an upper bound. Neighbours are counted within 0.4 Å of the sum of their covalent radii but not across four-membered rings, and their means are over the atoms other than hydrogen. The mean bond length averages each kind of bond's median, and leaves out bonds to hydrogen. The formation energy is from the elements' crystals and molecules, with no correction. The electrons' responses are plain r²SCAN's. The spectrum is of independent electrons on a finer mesh, with the empty bands raised by HSE06's shift. The index is at 633 nm, from ε∞ in a finite field, with that spectrum's dispersion.", "check_against_measurements": {"summary": "Against measurements on deposited films, at their measured densities, this method's mean error, and its root-mean-square error in a change, were: Young's modulus 15% high and 31% (9 cases, and 4 with no value); index 31% high and 76% (10 cases, and 7 with no value); dielectric constant κ 4% low and 23% (13 cases, and 1 with no value). Over amorphous materials of all sorts, they were 1% high and 2% for 50 bond lengths, and 1% high and 13% for 53 coordination numbers. The index did no better than predicting no change. No formation energy or thermal conductivity was compared.", "properties": {"Young's modulus": {"bar": "missed, with an error in a change of 31%, against a bar of 22% and 143% for predicting no change", "least_change_taken_as_resolved": "37%"}, "dielectric constant κ": {"bar": "missed, with an error in a change of 23%, against a bar of 15% and 40% for predicting no change", "least_change_taken_as_resolved": "27%"}, "mean bond length": {"bar": "missed, with an error in a change of 2.7% among films, against a bar of 2% and 22% for predicting no change", "least_change_taken_as_resolved": "4%"}, "mean coordination number": {"bar": "missed, with an error in a change of 13% (15% among films), against a bar of 10% and 69% for predicting no change", "least_change_taken_as_resolved": "17%"}}, "failed": {"refractive index": "an error in a change of 76%, against a bar of 3.5% and 18% for predicting no change"}}, "atoms_in_the_cell": {"C": 65, "H": 24, "Si": 25}, "density_g_per_cm3": 2.175, "youngs_modulus_gpa": 151.709, "mean_coordination": 3.533, "mean_bond_length_angstrom": 1.772, "formation_energy_ev_per_atom": 0.337, "pressure_gpa": -3.981, "bulk_modulus_gpa": 87.523, "shear_modulus_gpa": 62.633, "hse06_gap_between_levels_at_gamma_ev": 0.244, "failures": ["It gave no response to a field. Its gap in r²SCAN is under 0.25 eV, which is too narrow for a finite field."], "structure_from_the_learned_potential": {"cubic_cell_side_angstrom": 10.479, "positions_angstrom": {"C": [[5.256, 10.239, 3.056], [0.788, 5.564, 4.416], [3.064, 7.811, 2.73], [0.743, 1.366, 5.857], [5.059, 5.755, 0.864], [7.878, 8.982, 4.972], [8.632, 5.591, 6.555], [7.885, 8.174, 7.402], [8.951, 4.16, 6.168], [4.517, 5.527, 9.928], [6.423, 0.097, 10.082], [8.461, 1.22, 0.592], [0.544, 2.214, 4.672], [7.964, 6.91, 2.962], [8.842, 5.954, 7.889], [2.216, 3.786, 7.026], [4.297, 4.893, 5.098], [7.738, 3.154, 8.212], [3.695, 6.392, 9.296], [1.143, 4.475, 7.539], [9.627, 5.142, 8.926], [8.848, 7.64, 9.627], [8.622, 9.097, 9.858], [3.935, 9.562, 6.623], [8.279, 1.131, 3.645], [10.33, 7.496, 2.257], [6.376, 3.208, 7.311], [5.298, 4.488, 9.218], [8.805, 4.522, 10.085], [10.289, 0.231, 6.046], [3.738, 9.256, 5.386], [7.231, 0.399, 0.856], [7.333, 9.687, 9.287], [4.359, 9.805, 7.869], [9.67, 9.771, 10.387], [2.425, 0.703, 1.45], [10.378, 3.973, 8.27], [6.541, 3.41, 5.775], [6.757, 7.693, 2.543], [8.446, 7.226, 8.285], [3.208, 1.487, 8.431], [5.108, 0.639, 9.862], [3.644, 1.923, 5.111], [4.271, 0.5, 8.68], [7.662, 6.041, 4.233], [7.724, 3.851, 5.285], [9.138, 8.734, 4.117], [5.274, 4.136, 7.886], [9.144, 3.3, 7.443], [7.595, 3.893, 9.527], [1.045, 10.18, 3.3], [2.818, 2.259, 9.513], [6.394, 4.156, 10.108], [7.231, 9.322, 7.954], [9.167, 7.83, 3.122], [9.202, 4.337, 3.224], [8.123, 6.537, 5.631], [6.065, 4.572, 1.05], [7.885, 7.866, 6.02], [3.334, 6.384, 7.853], [4.152, 5.93, 4.251], [9.666, 0.65, 0.328], [8.067, 4.62, 4.037], [2.318, 0.582, 3.035], [2.545, 9.735, 0.945]], "H": [[7.753, 2.103, 8.534], [10.315, 10.283, 7.055], [8.507, 5.253, 0.357], [8.298, 7.078, 10.402], [9.476, 3.83, 0.133], [8.169, 2.173, 3.971], [8.385, 2.28, 0.807], [2.497, 9.636, 10.336], [8.199, 6.2, 2.169], [9.929, 7.439, 1.243], [6.567, 6.033, 4.341], [9.427, 2.299, 7.138], [0.115, 9.212, 0.012], [4.946, 8.998, 8.319], [5.957, 2.199, 7.427], [7.62, 9.895, 1.172], [6.554, 9.854, 7.306], [7.569, 1.029, 6.318], [3.72, 7.303, 7.402], [9.202, 3.393, 2.666], [3.316, 7.235, 9.874], [2.637, 5.33, 1.453], [6.938, 4.85, 1.637], [2.418, 3.397, 2.911]], "Si": [[3.261, 7.572, 4.562], [3.891, 1.721, 0.541], [1.186, 7.05, 5.401], [5.333, 3.008, 2.125], [1.19, 3.212, 9.813], [8.395, 0.294, 5.351], [6.439, 8.963, 3.685], [10.358, 4.069, 4.852], [1.45, 8.671, 2.206], [3.836, 4.822, 6.916], [0.115, 5.63, 2.741], [0.311, 9.291, 4.785], [4.974, 3.234, 4.635], [2.238, 2.278, 3.864], [0.158, 6.645, 9.567], [3.84, 0.261, 4.178], [4.142, 9.033, 1.762], [5.816, 7.549, 1.026], [1.448, 6.364, 7.623], [6.624, 1.041, 2.486], [0.675, 1.604, 1.004], [10.192, 1.202, 3.158], [3.845, 6.12, 2.382], [1.22, 5.176, 0.68], [2.447, 1.949, 6.694]]}}, "structure_relaxed_by_dft": {"cubic_cell_side_angstrom": 10.479, "positions_angstrom": {"C": [[5.238, 10.215, 3.066], [0.742, 5.627, 4.466], [3.03, 7.838, 2.772], [0.73, 1.364, 5.867], [5.064, 5.728, 0.839], [7.833, 8.967, 4.985], [8.627, 5.566, 6.562], [7.952, 8.167, 7.401], [8.938, 4.143, 6.18], [4.52, 5.512, 9.913], [6.428, 0.078, 10.089], [8.452, 1.208, 0.606], [0.541, 2.198, 4.675], [7.904, 6.891, 2.965], [8.833, 5.928, 7.897], [2.225, 3.796, 7.03], [4.296, 4.908, 5.094], [7.742, 3.125, 8.211], [3.738, 6.419, 9.284], [1.156, 4.479, 7.55], [9.621, 5.119, 8.937], [8.895, 7.628, 9.634], [8.651, 9.087, 9.861], [3.762, 9.712, 6.622], [8.298, 1.111, 3.627], [10.292, 7.486, 2.26], [6.361, 3.17, 7.305], [5.283, 4.446, 9.207], [8.81, 4.483, 10.093], [10.266, 0.205, 6.045], [3.65, 9.337, 5.391], [7.236, 0.364, 0.865], [7.354, 9.671, 9.29], [4.348, 9.874, 7.839], [9.702, 9.796, 10.345], [2.419, 0.683, 1.443], [10.379, 3.956, 8.279], [6.543, 3.366, 5.776], [6.675, 7.661, 2.614], [8.484, 7.212, 8.285], [3.189, 1.491, 8.46], [5.112, 0.611, 9.893], [3.635, 1.955, 5.088], [4.25, 0.481, 8.705], [7.658, 6.019, 4.254], [7.717, 3.836, 5.283], [9.086, 8.729, 4.104], [5.27, 4.114, 7.872], [9.151, 3.282, 7.446], [7.593, 3.863, 9.523], [1.006, 10.182, 3.285], [2.834, 2.29, 9.531], [6.387, 4.12, 10.099], [7.288, 9.318, 7.954], [9.107, 7.833, 3.107], [9.239, 4.301, 3.234], [8.143, 6.521, 5.63], [6.087, 4.56, 1.04], [7.919, 7.858, 6.023], [3.346, 6.406, 7.854], [4.18, 5.957, 4.269], [9.664, 0.67, 0.294], [8.026, 4.583, 4.026], [2.288, 0.593, 3.022], [2.55, 9.713, 0.936]], "H": [[7.76, 2.075, 8.539], [10.241, 10.291, 7.072], [8.524, 5.202, 0.386], [8.314, 7.068, 10.394], [9.477, 3.764, 0.119], [8.177, 2.158, 3.949], [8.384, 2.25, 0.923], [2.497, 9.611, 10.325], [8.145, 6.183, 2.168], [9.916, 7.434, 1.237], [6.563, 6.034, 4.394], [9.438, 2.277, 7.138], [0.167, 9.258, 10.419], [5.093, 9.113, 8.079], [5.95, 2.156, 7.441], [7.649, 9.853, 1.145], [6.642, 9.868, 7.284], [7.538, 1.046, 6.281], [3.705, 7.329, 7.375], [9.186, 3.419, 2.584], [3.424, 7.3, 9.851], [2.65, 5.521, 1.255], [6.977, 4.859, 1.597], [2.386, 3.461, 2.938]], "Si": [[3.308, 7.617, 4.593], [3.913, 1.697, 0.582], [1.199, 7.1, 5.416], [5.393, 3.003, 2.15], [1.192, 3.233, 9.823], [8.384, 0.277, 5.339], [6.211, 8.813, 3.903], [10.352, 4.089, 4.838], [1.419, 8.662, 2.195], [3.839, 4.835, 6.915], [0.11, 5.633, 2.776], [0.28, 9.285, 4.8], [4.983, 3.246, 4.626], [2.22, 2.305, 3.857], [0.172, 6.612, 9.576], [3.819, 0.289, 4.154], [4.162, 9.027, 1.784], [5.853, 7.558, 0.993], [1.459, 6.395, 7.631], [6.627, 0.974, 2.508], [0.679, 1.59, 1.003], [10.2, 1.206, 3.171], [3.994, 6.26, 2.393], [1.238, 5.202, 0.725], [2.437, 1.938, 6.693]]}}, "run_times": ["melt and quenches on learned NEPs in LAMMPS, and an anneal on PET-MAD-S 1.6, 6 runs (114 to 116 atoms): 4,439 to 6,419 s each on 4 vCPUs (AMD EPYC).", "r²SCAN+rVV10 relaxation in VASP, 4 runs (114 to 116 atoms): 409 to 644 s each on 16 vCPUs (AMD EPYC).", "r²SCAN response to a field in VASP, with no result, 2 runs: 63 to 69 s each on 16 vCPUs (AMD EPYC, Intel Xeon).", "r²SCAN+rVV10 elastic constants in VASP, 4 runs (114 to 116 atoms): 764 to 1,015 s each on 16 vCPUs (AMD EPYC).", "HSE06 levels in VASP, 3 runs (114 to 116 atoms): 66 to 98 s each on 16 vCPUs (AMD EPYC).", "r²SCAN optical spectrum in VASP, 3 runs (114 to 116 atoms): 264 to 473 s each on 16 vCPUs (AMD EPYC).", "r²SCAN response to a field in VASP (114 atoms): 1,080 s on 16 vCPUs (AMD EPYC).", "r²SCAN+rVV10 force constants in VASP (114 atoms): 611 s on 16 vCPUs (AMD EPYC)."]}